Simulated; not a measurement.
{"formula": "Ti3NbZn2", "space_group": "P4/mmm", "property": "magnetic ground state among collinear orders", "method": {"name": "r²SCAN", "program": "dft", "known_error": "On metals with no moment on V to Ni or in an f shell in our tests, it told rightly whether a magnet has a net moment or is an antiferromagnet in 4 of 7, gave moments to 7 of 18 that have no magnetic order, and made weak magnets' moments several times too large. Its competing phases and elements may have used any of our builds. Put on one zero, their energies agreed within 0.13 meV per atom in nine of ten, but about one magnetic run in fifty ended in another state."}, "notes": ["The moments are spins alone, and a site's is that within a sphere whose radius is about 0.4 of its atom's shortest bond.", "A label such as Ti1 counts that element's sites, in the structure's order.", "r²SCAN can give a metal moments that are too large, or that the real one lacks, and can choose the wrong order."], "caution": "Some of these results are doubtful; see the notes after them.", "structure": {"cell": {"a": 3.259, "c": 9.205}, "sites": [["Ti", "1a", 0, 0, 0], ["Ti", "2g", 0, 0, 0.3268], ["Nb", "1d", 0.5, 0.5, 0.5], ["Zn", "2h", 0.5, 0.5, 0.1641]], "relaxed_in": "r²SCAN", "starting_structure": "a calculated one from the Alexandria database"}, "values": {"magnetic_order": "antiferromagnetic", "kind_of_order_is_decided_in_this_method": true, "net_moment_μB_per_formula_unit": 0.0, "site_moments_μB": {"Ti1": [0.78, -0.78], "Ti2": [0.86, -0.86]}, "list_of_orders": [{"order": "the ground state's order (spins opposed in all of the Ti2–Ti2 pairs at 3.19 Å and all of the Ti1–Ti1 pairs at 3.26 Å)", "energy_meV_per_magnetic_atom": -40}, {"order": "spins opposed in none of the Ti2–Ti2 pairs at 3.19 Å and all of the Ti1–Ti1 pairs at 3.26 Å (0.2 to 0.6 μB on Ti)", "energy_meV_per_magnetic_atom": -2.7}, {"order": "parallel spins (0.8 μB on only 1/3 of the Ti)", "energy_meV_per_magnetic_atom": 0}]}, "ground_state": {"method": "r²SCAN", "program": "dft", "energy_above_hull_meV_per_atom": 32}, "notes_on_the_results": {"notes": ["By their coarse meshes of k-points, the list's energies can be several meV off.", "Spins are parallel out to 3.01 Å, and opposed in all of the Ti2–Ti2 pairs at 3.19 Å and in all of the Ti1–Ti1 pairs at 3.26 Å.", "This is the lowest state found from 17 collinear starts. The list's distances and energies, per Ti, are from rougher runs with fewer k-points, on one structure close to the final one. With the two compared states relaxed and with the full k-points, this state lies 31 meV per Ti below parallel spins. The list leaves out further states, from +1.6 up."]}}